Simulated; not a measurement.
{"series": "Hf0.5Zr0.5O2 with 4 Ga on cation sites and 2 anion vacancies, in a cell of 32 formula units, as a (001) film", "what_changes": "the strain", "about": "These values are gathered from the members' own records, and the series may have further members that aren't given here. A pair of members is compared in the methods that have both. The methods disagree on it if two put it in opposite orders, each by more than any stated margin, and it's otherwise too close to tell if one is within that margin. Signs are counted likewise. A percentage is null where the mean size is within the margin. Agreement between methods doesn't show that they're right.", "quantities": [{"quantity": "the monoclinic (P2₁/c) phase's energy over that of the polar phase in the film's named orientation, in meV per formula unit", "methods_and_checks": ["DFT, from structures that the learned potential PET-MAD proposed. Each semilocal functional has its own relaxations, and any other method is a single point on those of r²SCAN+rVV10. A film is a bulk cell, strained from its own composition's stress-free polar phase. This phase takes its lowest orientation on that plane in r²SCAN+rVV10, while the polar one that it's set against isn't turned. The other methods mostly keep that orientation, which needn't be their lowest. The nearest checks against measurements follow, for r²SCAN+rVV10. The tetragonal phase's energy over the monoclinic's at 0 K, against the heats of that change in hot HfO2 and ZrO2: 28% too high on 2 values (mark 30%); the change is 98% off. This missed our marks. Whether the dopants with which one lab found a high remanent polarisation (Y, La, Sr, Ba, Nd, Sm and Er) favour polar over monoclinic HfO2, at 6.25%, more than those with a low one (Al, Ga, In, Mg, Co and Ni): 42 of 42 pairs go the right way. This met our marks. The order within either group wasn't tested. Which way HfO2's phases move with more Y, Sr, Ba, Mg or Ce, against experiment: 5 of 6 go the right way. This met our marks. The wrong one is Mg's."], "members": [{"member": "-2%", "r²SCAN": -48.6, "PBEsol": -49.0, "LDA": -39.5, "HSE06": -57.3}, {"member": "0%", "note": "Its own record lists a doubt. In r²SCAN, the monoclinic phase distorted past our own limits for counting it as that phase.", "PBEsol": -40.4, "LDA": -32.9, "HSE06": -44.3}, {"member": "2%", "note": "The polar phase isn't kept in r²SCAN and PBEsol. Its own record lists a doubt. The cell that is listed as the polar phase is strongly distorted, and lies 28% of the way to the tetragonal phase.", "LDA": -67.3, "HSE06": -79.1}]}, {"quantity": "the tetragonal (P4₂/nmc) phase's energy over that of the polar phase in the film's named orientation, in meV per formula unit", "methods_and_checks": ["DFT, from structures that the learned potential PET-MAD proposed. Each semilocal functional has its own relaxations, and any other method is a single point on those of r²SCAN+rVV10. A film is a bulk cell, strained from its own composition's stress-free polar phase. This phase takes its lowest orientation on that plane in r²SCAN+rVV10, while the polar one that it's set against isn't turned. The other methods mostly keep that orientation, which needn't be their lowest. The nearest checks against measurements follow, for r²SCAN+rVV10. The tetragonal phase's energy over the monoclinic's at 0 K, against the heats of that change in hot HfO2 and ZrO2: 28% too high on 2 values (mark 30%); the change is 98% off. This missed our marks. Whether the dopants with which one lab found a high remanent polarisation (Y, La, Sr, Ba, Nd, Sm and Er) favour polar over monoclinic HfO2, at 6.25%, more than those with a low one (Al, Ga, In, Mg, Co and Ni): 42 of 42 pairs go the right way. This met our marks. The order within either group wasn't tested. Which way HfO2's phases move with more Y, Sr, Ba, Mg or Ce, against experiment: 5 of 6 go the right way. This met our marks. The wrong one is Mg's."], "members": [{"member": "-2%", "note": "Its own record lists a doubt. The cell that is listed as tetragonal is so only on average. It has distorted with the cell's own period, and only 48% of the Hf and Zr that could have eight bonds keep them. An undistorted tetragonal phase would lie higher.", "r²SCAN": -36.6, "PBEsol": -40.9, "LDA": -54.2, "HSE06": -38.3}, {"member": "0%", "note": "Its own record lists a doubt. The cell that is listed as tetragonal is so only on average. It has distorted with the cell's own period, and only 48% of the Hf and Zr that could have eight bonds keep them. An undistorted tetragonal phase would lie higher.", "r²SCAN": -16.1, "PBEsol": -19.7, "LDA": -29.9, "HSE06": -16.5}, {"member": "2%", "note": "The polar phase isn't kept in r²SCAN and PBEsol. Its own record lists a doubt. The cell that is listed as the polar phase is strongly distorted, and lies 28% of the way to the tetragonal phase. The cell that is listed as tetragonal is so only on average. It has distorted with the cell's own period, and only 33% of the Hf and Zr that could have eight bonds keep them. An undistorted tetragonal phase would lie higher.", "LDA": -17.6, "HSE06": -13.6}]}, {"quantity": "the best-oriented polar phase's energy over that of the polar phase in the film's named orientation, in meV per formula unit", "methods_and_checks": ["DFT, from structures that the learned potential PET-MAD proposed. Each semilocal functional has its own relaxations, and any other method is a single point on those of r²SCAN+rVV10. A film is a bulk cell, strained from its own composition's stress-free polar phase. This phase takes its lowest orientation on that plane in r²SCAN+rVV10, while the polar one that it's set against isn't turned. The other methods mostly keep that orientation, which needn't be their lowest. The nearest checks against measurements follow, for r²SCAN+rVV10. The tetragonal phase's energy over the monoclinic's at 0 K, against the heats of that change in hot HfO2 and ZrO2: 28% too high on 2 values (mark 30%); the change is 98% off. This missed our marks. Whether the dopants with which one lab found a high remanent polarisation (Y, La, Sr, Ba, Nd, Sm and Er) favour polar over monoclinic HfO2, at 6.25%, more than those with a low one (Al, Ga, In, Mg, Co and Ni): 42 of 42 pairs go the right way. This met our marks. The order within either group wasn't tested. Which way HfO2's phases move with more Y, Sr, Ba, Mg or Ce, against experiment: 5 of 6 go the right way. This met our marks. The wrong one is Mg's."], "members": [{"member": "-2%", "r²SCAN+rVV10": -20.7, "r²SCAN": -19.0, "PBEsol": -20.1, "LDA": -22.3, "HSE06": -26.7}, {"member": "0%", "r²SCAN+rVV10": 0.0, "r²SCAN": 0.0, "PBEsol": 0.0, "LDA": 0.0, "HSE06": 0.0}, {"member": "2%", "note": "The polar phase isn't kept in r²SCAN and PBEsol. Its own record lists a doubt. The cell that is listed as the polar phase is strongly distorted, and lies 28% of the way to the tetragonal phase.", "LDA": -13.7, "HSE06": -12.7}]}, {"quantity": "the polar phase's gap, in eV", "methods_and_checks": ["DFT, from structures that the learned potential PET-MAD proposed. Each semilocal functional has its own relaxations, and any other method is a single point on those of r²SCAN+rVV10. A film is a bulk cell, strained from its own composition's stress-free polar phase. The gap counts a defect's level. The nearest checks against measurements follow. The HSE06 gap, against a film of Hf0.5Zr0.5O2: 6% too high on 1 value (mark 10%). This met our marks."], "members": [{"member": "-2%", "r²SCAN+rVV10": 4.25, "r²SCAN": 4.3, "PBEsol": 3.74, "LDA": 3.65, "HSE06": 5.39}, {"member": "0%", "r²SCAN+rVV10": 4.3, "r²SCAN": 4.33, "PBEsol": 3.78, "LDA": 3.8, "HSE06": 5.44}, {"member": "2%", "note": "The polar phase isn't kept in r²SCAN and PBEsol. Its own record lists a doubt. The cell that is listed as the polar phase is strongly distorted, and lies 28% of the way to the tetragonal phase.", "r²SCAN+rVV10": 4.25, "LDA": 3.74, "HSE06": 5.39}], "agreement": {"margin": 0.03, "all methods": {"on_each_member's_sign": {"agree": 3, "disagree": 0}, "on_each_pair's_order": {"agree": 1, "disagree": 0, "too_close_to_tell": 2}}, "LDA against r²SCAN+rVV10": {"on_each_member's_sign": {"agree": 3, "disagree": 0}, "on_each_pair's_order": {"agree": 2, "disagree": 0, "too_close_to_tell": 1}, "mean_difference": -0.537, "mean_absolute_difference_as_percent_of_the_mean_size": 12.6, "mean_absolute_difference_in_changes_between_members_as_percent_of_their_mean_size": 200.0}, "HSE06 against r²SCAN+rVV10": {"on_each_member's_sign": {"agree": 3, "disagree": 0}, "on_each_pair's_order": {"agree": 2, "disagree": 0, "too_close_to_tell": 1}, "mean_difference": 1.14, "mean_absolute_difference_as_percent_of_the_mean_size": 26.7, "mean_absolute_difference_in_changes_between_members_as_percent_of_their_mean_size": 0.0}, "r²SCAN against r²SCAN+rVV10": {"on_each_member's_sign": {"agree": 2, "disagree": 0}, "on_each_pair's_order": {"agree": 0, "disagree": 0, "too_close_to_tell": 1}, "mean_difference": 0.04, "mean_absolute_difference_as_percent_of_the_mean_size": 0.9, "mean_absolute_difference_in_changes_between_members_as_percent_of_their_mean_size": 40.0}, "PBEsol against r²SCAN+rVV10": {"on_each_member's_sign": {"agree": 2, "disagree": 0}, "on_each_pair's_order": {"agree": 1, "disagree": 0}, "mean_difference": -0.515, "mean_absolute_difference_as_percent_of_the_mean_size": 12.0, "mean_absolute_difference_in_changes_between_members_as_percent_of_their_mean_size": 20.0}}}, {"quantity": "the barrier to uniform reversal across the cation planes, in meV per formula unit", "methods_and_checks": ["DFT, from structures that the learned potential PET-MAD proposed. Each semilocal functional has its own relaxations, and any other method is a single point on those of r²SCAN+rVV10. A film is a bulk cell, strained from its own composition's stress-free polar phase. A barrier is its top over the starting state, so it leaves out the larger climb from any lower structure on the way. Barriers have no measured values. The nearest checks against measurements follow, for r²SCAN+rVV10. The steepest slope of a uniform reversal's energy against its polarisation, on the route where it's least, against the coercive fields along c of (111) HfO2 films with Ce, Y or Zr: 7.7 times as large on 5 values (mark 50%). This missed our marks. Films switch by nuclei and moving walls."], "members": [{"member": "-2%", "note": "Its own record lists a doubt. On the route across the cation planes, in r²SCAN+rVV10, r²SCAN, PBEsol and LDA, an atom ends on another site than its own, as when it fills a vacancy. That hop is part of the route's energies and of the charge that it moves.", "r²SCAN+rVV10": 115.6, "r²SCAN": 126.5, "PBEsol": 113.0, "LDA": 110.6, "HSE06": 135.8}, {"member": "0%", "note": "Its own record lists a doubt. On the route across the cation planes, in r²SCAN+rVV10, r²SCAN, PBEsol and LDA, an atom ends on another site than its own, as when it fills a vacancy. That hop is part of the route's energies and of the charge that it moves.", "r²SCAN+rVV10": 147.4, "r²SCAN": 161.1, "PBEsol": 143.9, "LDA": 137.5, "HSE06": 174.3}, {"member": "2%", "note": "The polar phase isn't kept in r²SCAN and PBEsol. Its own record lists a doubt. The cell that is listed as the polar phase is strongly distorted, and lies 28% of the way to the tetragonal phase. On the route across the cation planes, in r²SCAN+rVV10 and LDA, an atom ends on another site than its own, as when it fills a vacancy. That hop is part of the route's energies and of the charge that it moves.", "LDA": 154.1, "HSE06": 204.0}]}, {"quantity": "the barrier on the lowest free path found, in meV per formula unit", "methods_and_checks": ["DFT, from structures that the learned potential PET-MAD proposed. Each semilocal functional has its own relaxations, and any other method is a single point on those of r²SCAN+rVV10. A film is a bulk cell, strained from its own composition's stress-free polar phase. A barrier is its top over the starting state, so it leaves out the larger climb from any lower structure on the way. On a free path the rows of atoms needn't reverse in step, so its barrier depends on the cell's size. The main method is r²SCAN+rVV10. The other methods have only the saddle that is highest in the main one. Barriers have no measured values. The nearest checks against measurements follow, for r²SCAN+rVV10. The steepest slope of a uniform reversal's energy against its polarisation, on the route where it's least, against the coercive fields along c of (111) HfO2 films with Ce, Y or Zr: 7.7 times as large on 5 values (mark 50%). This missed our marks. Films switch by nuclei and moving walls."], "members": [{"member": "-2%", "note": "The free path began as the route across the cation planes. Its own record lists a doubt. In LDA no saddle was found near the free path's top, so it has no value there. On the route across the cation planes, in r²SCAN+rVV10, r²SCAN, PBEsol and LDA, an atom ends on another site than its own, as when it fills a vacancy. That hop is part of the route's energies and of the charge that it moves. ", "r²SCAN": 38.4, "PBEsol": 29.2, "HSE06": 40.9}, {"member": "0%", "note": "Not every route had a reversed state to search towards. The free path began as the route across the cation planes. Its own record lists a doubt. On the route across the cation planes, in r²SCAN+rVV10, r²SCAN, PBEsol and LDA, an atom ends on another site than its own, as when it fills a vacancy. That hop is part of the route's energies and of the charge that it moves.", "r²SCAN+rVV10": 67.6, "r²SCAN": 72.7, "PBEsol": 62.2, "LDA": 58.7, "HSE06": 75.8}, {"member": "2%", "note": "The polar phase isn't kept in r²SCAN and PBEsol. Not every route had a reversed state to search towards. The free path began as the route across the cation planes. Its own record lists a doubt. The cell that is listed as the polar phase is strongly distorted, and lies 28% of the way to the tetragonal phase. On the route across the cation planes, in r²SCAN+rVV10 and LDA, an atom ends on another site than its own, as when it fills a vacancy. That hop is part of the route's energies and of the charge that it moves.", "LDA": 57.2, "HSE06": 61.3}]}, {"quantity": "the polarisation that reverses across the cation planes, in μC/cm²", "methods_and_checks": ["DFT, from structures that the learned potential PET-MAD proposed. Each semilocal functional has its own relaxations, and any other method is a single point on those of r²SCAN+rVV10. A film is a bulk cell, strained from its own composition's stress-free polar phase. The nearest checks against measurements follow, for r²SCAN+rVV10. The polarisation by the tetragonal route, against spontaneous ones inferred from Y-doped HfO2 films: 12% off on 3 values (mark 20%). This met our marks. That polarisation, against √3 times the remanent one of (111) HfO2 films with Ce, Y or Zr: 2.1 times as large on 5 values (mark 20%); the changes are 46% off; 2 of 2 go the right way. This missed our marks. A remanent value counts only the part of a film that is polar and switches."], "members": [{"member": "-2%", "note": "Its own record lists a doubt. On the route across the cation planes, in r²SCAN+rVV10, r²SCAN, PBEsol and LDA, an atom ends on another site than its own, as when it fills a vacancy. That hop is part of the route's energies and of the charge that it moves.", "r²SCAN+rVV10": 75.1, "r²SCAN": 75.8, "PBEsol": 74.6, "LDA": 75.8}, {"member": "0%", "note": "Its own record lists a doubt. On the route across the cation planes, in r²SCAN+rVV10, r²SCAN, PBEsol and LDA, an atom ends on another site than its own, as when it fills a vacancy. That hop is part of the route's energies and of the charge that it moves.", "r²SCAN+rVV10": 76.3, "r²SCAN": 77.5, "PBEsol": 75.6, "LDA": 75.6}, {"member": "2%", "note": "The polar phase isn't kept in r²SCAN and PBEsol. Its own record lists a doubt. The cell that is listed as the polar phase is strongly distorted, and lies 28% of the way to the tetragonal phase. On the route across the cation planes, in r²SCAN+rVV10 and LDA, an atom ends on another site than its own, as when it fills a vacancy. That hop is part of the route's energies and of the charge that it moves.", "LDA": 76.7}]}]}